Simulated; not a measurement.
{"material": "amorphous As₃₉Sb₁₆Ge₈Te₃₇", "nominal_atomic_percent": {"As": 39.0, "Ge": 8.0, "Sb": 16.0, "Te": 37.0}, "how_its_cells_were_made": "A learned potential (a NEP) cooled 6 melts of about 100 atoms (starting temperature 1200 K) at 0.7 K/ps, under 0.3 GPa, and another, PET-MAD, annealed them. VASP, in r²SCAN+rVV10 without spin, then relaxed each glass's atoms and volume at 0 K. The melts were cooled under a load, which was chosen to bring six trial glasses near their measured densities. So fast a quench leaves more disorder than a real glass has, and the composition may really crystallise or unmix.", "cell": "Number 4 of 6. One cell's values scatter about the glass's.", "atoms_in_the_cell": {"As": 40, "Ge": 8, "Sb": 16, "Te": 38}, "structure": {"method": "A learned potential's quench, last relaxed in r²SCAN+rVV10 by our DFT code.", "cubic_cell_side_angstrom": 14.56, "positions_angstrom": {"As": [[0.09, 9.74, 3.13], [12.59, 5.92, 13.18], [1.16, 11.26, 1.33], [1.54, 12.48, 8.87], [13.63, 3.23, 11.97], [13.78, 13.99, 11.75], [13.87, 12.85, 1.71], [5.3, 4.76, 3.8], [12.91, 4.86, 0.83], [12.06, 1.32, 11.99], [6.74, 13.12, 11.9], [12.54, 10.2, 13.5], [13.72, 7.01, 5.37], [2.87, 13.27, 10.77], [14.56, 2.1, 2.57], [0.27, 9.24, 13.75], [14.27, 2.99, 14.34], [1.7, 10.53, 4.8], [0.35, 6.17, 1.57], [12.59, 13.7, 9.55], [2.67, 13.44, 6.86], [10.21, 5.78, 7.44], [8.16, 11.16, 12.38], [0.86, 10.7, 11.83], [13.56, 4.94, 6.88], [12.89, 11.42, 3.64], [11.71, 1.45, 9.53], [7.18, 5.56, 5.18], [9.03, 3.8, 8.27], [2.3, 9.1, 10.57], [9.79, 12.45, 1.61], [11.81, 14.53, 4.27], [12.14, 2.18, 3.05], [7.45, 5.48, 9.07], [2.64, 1.13, 7.85], [5.81, 5.42, 7.22], [0.8, 14.32, 3.0], [3.78, 0.58, 4.31], [11.35, 4.49, 5.63], [2.69, 10.32, 8.46]], "Ge": [[0.69, 5.63, 4.0], [11.33, 8.05, 13.21], [0.05, 7.13, 12.44], [0.46, 1.47, 11.01], [5.38, 6.57, 2.05], [3.26, 8.75, 4.05], [7.84, 2.25, 11.36], [9.6, 2.72, 14.56]], "Sb": [[9.04, 8.97, 6.08], [8.48, 3.11, 5.6], [6.62, 10.04, 14.35], [4.92, 11.54, 10.69], [4.07, 13.77, 0.25], [4.0, 2.61, 6.07], [5.05, 8.0, 7.57], [8.07, 6.6, 12.29], [1.97, 4.36, 0.43], [6.27, 14.12, 4.82], [4.01, 6.58, 10.07], [10.37, 12.23, 9.99], [11.06, 12.22, 7.1], [0.11, 7.64, 9.74], [4.32, 0.74, 9.85], [6.57, 3.29, 1.87]], "Te": [[3.92, 1.81, 2.05], [0.71, 9.37, 6.96], [5.71, 4.1, 10.53], [11.51, 9.32, 7.34], [12.99, 10.23, 10.79], [5.94, 8.38, 11.67], [7.18, 12.1, 1.74], [11.56, 1.1, 0.71], [10.02, 12.62, 13.53], [3.49, 12.16, 2.52], [7.49, 9.19, 8.46], [10.22, 8.02, 10.82], [2.46, 6.22, 12.96], [11.57, 6.46, 3.91], [12.25, 5.59, 9.09], [7.43, 1.34, 13.91], [1.36, 14.26, 14.32], [0.7, 3.09, 4.92], [4.05, 11.09, 13.41], [10.67, 0.8, 6.46], [5.05, 12.4, 7.17], [14.15, 14.06, 5.36], [9.97, 3.74, 12.15], [7.99, 1.06, 3.11], [9.12, 7.95, 0.04], [5.65, 9.65, 4.77], [2.83, 2.33, 11.64], [9.27, 4.47, 1.88], [3.32, 8.11, 1.54], [5.79, 5.39, 14.34], [7.21, 8.3, 2.87], [14.15, 1.92, 8.58], [11.17, 10.15, 2.03], [8.23, 14.18, 9.96], [6.57, 1.5, 6.99], [2.9, 6.48, 5.29], [1.61, 5.34, 8.93], [8.85, 11.78, 5.42]]}}, "density": {"method": "The volume that VASP's r²SCAN+rVV10 gave after the learned potential's quench.", "known_error": "It was about 4% under the measured density in 32 chalcogenide glasses and films.", "g_per_cm3": 5.58}, "thermal_conductivity": {"method": "Calculated by the harmonic theory of Allen and Feldman, in r²SCAN+rVV10 without spin, by our plane-wave PAW DFT code. That relaxed the cell's atoms again at its volume, to 0.003 eV/Å, and found its force constants by perturbation theory, at 300 eV and Γ. They were interpolated to 4×4×4 wavevectors. The long-ranged forces of the Born charges are left out in this cell, where the filled and empty levels at that k-point, which may be a defect's, lie within 0.5 eV, and the levels there are smeared by 0.05 eV. A mode's diffusivity sums its couplings to the others by the heat flux, and we gave that sum's delta function a Gaussian's standard deviation of 0.32 meV, which is four spacings of the lower half of the modes. The modes have Bose–Einstein statistics, and the structure is frozen at every temperature. Anharmonicity, the long free paths of sound waves, any electrons' heat and a film's interfaces are left out.", "known_error": "It usually reads low, and it failed its check on changes. For about 35 chalcogenide glasses and films at room temperature, it gave a median of about 0.75 of the measured value, and 0.6 to 1.15 for eight in ten. Most bulk selenides read about 0.7, as did Ge₂Sb₂Te₅, the best-measured film, while one laboratory's films and two Te-rich glasses mostly read high. It followed the changes among bulk Ge–Ga–Se glasses, but among like tellurides it did worse than assuming none. Other temperatures are unchecked, and many such glasses soften or crystallise below 600 K.", "at_300_k_w_per_m_k": 0.156, "along_x_y_and_z_at_300_k_w_per_m_k": [0.165, 0.152, 0.151], "by_temperature_w_per_m_k": {"100 K": 0.146, "150 K": 0.152, "200 K": 0.154, "250 K": 0.155, "300 K": 0.156, "400 K": 0.157, "500 K": 0.157, "600 K": 0.157}}, "run_times": ["r²SCAN+rVV10 relaxation, perturbation theory and Allen–Feldman sums in our DFT code (102 atoms): 1,197 s on 16 vCPUs (AMD EPYC)."]}